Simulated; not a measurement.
{"formula": "Rh3Ge2", "space_group": "P-3m1", "property": "optical response and colour of a metal", "method": {"name": "r²SCAN", "program": "dft", "known_error": "In our tests on 21 metals, its reflectance near 633 nm missed the measured one by 4 percentage points in the median, but by 19 to 28 in copper, TiN and AuAl₂, and in an earlier test by 38 in VN."}, "notes": ["The spectrum is that of independent particles, without local fields or spin–orbit coupling. The free electrons' damping isn't calculated, but taken as 0.1 eV. The transitions between bands are smeared by 0.1 eV, and their lifetimes, which would smooth peaks and dips, are left out.", "A reflectance is a flat surface's at normal incidence, and the colour is that of its mirror reflection in daylight. They and ε are means over polarisations. The film is free-standing and has that mean ε, and the sunlight is AM1.5G. The sphere is far smaller than the wavelength, and a value for a range is a mean over photon energy. The dip is the lowest clear local minimum from 390 to 750 nm, and its place is only rough.", "The lowest plasmon is taken as the first energy at which ε₁ rises through zero with an ε₂ under 2, or under 5 if that zero is sharp. The strongest peak of energy loss can lie far higher. Over 8 eV ε₁ often grazes zero, so the plasmon can be many eV wide, and another zero could have counted. Its energy hasn't been tested against measurement."], "values": {"unscreened_plasma_energy_of_free_electrons_eV": 5.22, "least_unscreened_plasma_energy_over_polarisations_eV": 5.04, "polarisation_of_plasmon_and_onset": "none, as they are those of the mean ε", "lowest_plasmon_eV": 20.54, "interband_onset_eV": null, "reflectance_percent": {"450 nm": 49, "550 nm": 45, "633 nm": 49, "650 nm": 50}, "permittivity_at_633_nm": {"ε1": 2.2, "ε2": 17}, "dip_in_reflectance": {"wavelength_nm": 550, "reflectance_percent": 45}, "interband_ε2": {"0.5 eV": 15, "0.75 eV": 17, "1 eV": 17, "1.25 eV": 19, "1.5 eV": 20, "2 eV": 16, "3 eV": 14, "5 eV": 8.9}, "colour_CIELAB": {"L*": 74, "a*": 3, "b*": -2, "C*": 4}, "sunlight_absorbed_by_an_opaque_piece_percent": 46, "daylight_through_a_10_nm_film_percent": 28, "width_of_hyperbolic_range_eV": 0.0, "absorption_of_a_small_sphere_in_water_um2_per_um3": {"400 to 700 nm": 14, "700 to 1350 nm": 6.6}, "mean_interband_ε2_from_800_to_2500_nm": 18}, "structure": {"cell": {"a": 4.07, "c": 5.222}, "sites": [["Rh", "1a", 0, 0, 0], ["Rh", "2d", "1/3", "2/3", 0.3236], ["Ge", "2d", "1/3", "2/3", 0.7937]], "relaxed_in": "r²SCAN", "starting_structure": "a calculated one from the Open Quantum Materials Database"}, "ground_state": {"method": "r²SCAN", "program": "dft", "energy_above_hull_meV_per_atom": 0, "magnetic_order": "none"}, "notes_on_the_results": {"notes": ["The free electrons' plasma energy is 5.22 eV (5.3 across c and 5.0 along c). The mean ε₁ first rises through zero at 1.12 eV, but with an ε₂ of 20 that is too damped to count as a plasmon. The lowest zero that is sharp, or has little loss, is the plasmon at 20.54 eV.", "Up to 8 eV, the mean ε₂ of the transitions between bands has a local peak of 20 at 1.4 eV. It is already over 1 at 0.3 eV, the lowest energy that is looked at, so no onset is given. A clear window, in which it stays under 1 just above the plasmon, is looked for only where the plasmon lies under 5 eV.", "At 633 nm, depending on the polarisation, it reflects 50% across c and 47% along c, a contrast of 3 points.", "The absorption of a small sphere of it in water has no strong, clear peak between 0.5 and 5 eV, but rises to 53 μm² per μm³ by 5 eV. The sphere's plasmon needs ε₁ near −3.5 and a small ε₂.", "From 4.36 eV to 5.38 eV, ε₁ is negative for one polarisation and positive for another, and that is the widest of several such stretches. But to count as hyperbolic it has to be larger in size than ε₂ in both, and no such range is 0.05 eV wide. Within that stretch it comes nearest at 4.72 eV, where ε is −1.7 + 8.8i across c and 2.2 + 12i along c."]}, "run_times": {"this_property": ["r²SCAN single point with independent-particle optics (5 atoms, 972 k-points, 79 bands, k·p interpolation between the k-points): 53 s on 4 vCPUs (AMD EPYC)."]}}